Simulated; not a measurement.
{"formula": "Sr3CuZn3", "space_group": "C2/m", "property": "orbital make-up of the electronic states", "method": {"name": "r²SCAN, with Löwdin's projections of the states", "program": "our DFT code", "known_error": "In our tests on 61 crystals, our DFT code and VASP agreed within 0.05 eV on a centre and 1 point on a share nine times in ten, but another choice of orbitals often changes a share by 10 to 60% of itself, and typically moves a centre by 0.1 eV, or by 0.3 for an early metal's d and 0.7 for a metal's p."}, "notes": ["Our DFT code projects the states on free atoms' orbitals, made orthogonal by Löwdin's method, and our own script averages over energy, so counts and shares are approximate.", "A shell's centre is the mean energy of the middle 80% of its filled states, over all its element's atoms, and its marks are the means around their 10% and 90% points. Its count includes its share of the bonds, so a formally empty shell has one too.", "In our tests against measurement (in arXiv:1505.05245 and arXiv:2007.11150), r²SCAN put the d states of Zn and Cd 1.6 to 3.2 eV too high.", "Energies are from the Fermi level, and states are counted down to −12 eV, or −17 for Zn 3d. A shell may have gaps between its marks, so its centre is a mean and needn't be a level. Weight in a distant band can pull a mark far out, and the centre too.", "Densities of states are of both spins, and are converged to about 5%, except beside narrow peaks and in dips. Those at the Fermi level are averaged over about 0.1 eV, so beside a steep edge they take in its tail.", "The empty d shell of Sr is projected on for the shares, and not for the counts.", "The d shell of Sr is wide enough to take in part of the neighbours' states, so its weight at the Fermi level can be too high."], "caution": "Some of these results are doubtful; see the notes after them.", "values": {"filled_shells": {"Cu 3d": {"electrons_per_atom": 9.9, "centre_eV": -2.99, "lower_mark_eV": -3.4, "upper_mark_eV": -2.6}, "Zn 3d": {"electrons_per_atom": 10.0, "centre_eV": -7.35, "lower_mark_eV": -7.5, "upper_mark_eV": -7.1}}, "states_at_the_fermi_level_per_eV_per_atom": 0.7, "mean_states_per_eV_per_atom_in_ranges_from_the_fermi_level": {"−1.5 to 0 eV": 0.48, "−0.3 to 0 eV": 0.67, "0 to 0.3 eV": 0.75, "0 to 1.5 eV": 0.76}, "shares_at_the_fermi_level_percent": {"Sr 4d": 53, "Cu 3d": 1, "the rest": 45}, "states_at_the_fermi_level_per_eV_per_atom_of_its_element": {"Sr 4d": 0.87, "Cu 3d": 0.067, "Zn 3d": 0.005}}, "structure": {"cell": {"a": 11.6, "b": 4.492, "c": 15.581, "beta": 109.13}, "sites": [["Sr", "4i", 0.0247, 0, 0.3903], ["Sr", "4i", 0.1075, 0, 0.9203], ["Sr", "4i", 0.2505, 0, 0.2386], ["Cu", "4i", 0.2665, 0, 0.6067], ["Zn", "4i", 0.3182, 0, 0.4602], ["Zn", "4i", 0.4085, 0, 0.9209], ["Zn", "4i", 0.4438, 0, 0.7601]], "relaxed_in": "r²SCAN", "starting_structure": "a calculated one from the Alexandria database"}, "ground_state": {"method": "r²SCAN", "program": "our DFT code", "energy_above_hull_meV_per_atom": 24, "magnetic_order": "none"}, "notes_on_the_results": {"notes": ["Within 1.5 eV of the Fermi level the density of states, per eV and atom and averaged over about 0.1 eV, is highest (0.91) at +0.70 eV. Within 1.5 eV of the Fermi level it is lowest (0.37) at −0.95 eV.", "The rest of the states lies in shells that aren't named, such as most elements' outer s, or in no orbital, as between the atoms. At the Fermi level it is so large that the named shells are a poor description. Most metals' empty p shells aren't projected on, so their neighbours' counts and shares take in part of that weight."]}, "run_times": {"this_property": ["Our DFT code, r²SCAN single point with density of states, 2 runs (14 atoms, 9×9×9 k-mesh, 16×16×16 k-mesh for the density of states): 4.3 to 4.8 min each on 16 vCPUs (AMD EPYC).", "Of these, the runs added for the analysis of the shells (methods run: r²SCAN) used 69 vCPU-minutes.", "Of these, the runs added for the analysis of the Fermi level (methods run: r²SCAN) used 77 vCPU-minutes.", "A calculation may also rest on runs that weren't added for it."]}}